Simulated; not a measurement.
{"formula": "FePt3", "space_group": "Pm-3m", "property": "relaxed structure and ground state", "method": {"name": "PBE+D3", "program": "dft", "in_general": "The crystal is relaxed with density functional theory in a plane-wave PAW code, using PBE+D3, with spin. That is PBE, a GGA functional, with the D3(BJ) correction for dispersion forces. DFT starts from a learned potential's guess (PET-MAD or PET-OMat) where that lies near the starting structure, and from the starting structure too where the guess goes far. A few collinear magnetic orders are tried wherever a moment survives, and the relaxation keeps the starting symmetry unless such an order lowers it. All this is at 0 K, for perfectly ordered crystals, without zero-point energy, spin–orbit coupling or a Hubbard U."}, "values": {"volume_Å3_per_atom": 14.44, "density_g_per_cm3": 18.43, "formation_energy_eV_per_atom": -0.197, "band_gap_eV": 0.0, "magnetic_order": "antiferromagnetic", "net_spin_moment_μB_per_formula_unit": 0.0, "largest_atomic_spin_moment_μB": 3.26}, "structure": {"cell": {"a": 3.865}, "sites": [["Fe", "1a", 0, 0, 0], ["Pt", "3c", 0, 0.5, 0.5]], "relaxed_in": "PBE+D3", "starting_structure": "a measured one from the Crystallography Open Database", "before_relaxation": {"space_group": "Pm-3m", "cell": {"a": 3.864}, "sites": [["Fe", "1a", 0, 0, 0], ["Pt", "3c", 0, 0.5, 0.5]]}}, "measured": ["Measured at an unlisted temperature: a = 3.864 Å (The Canadian Mineralogist 13, 117, 1975; COD 9013737). The relaxed volume is 0.1% larger."], "notes_on_the_results": {"notes": ["Relaxed FePt₃: space group Pm-3m, 4 atoms in the primitive cell, 14.44 Å³ per atom, 18.43 g/cm³", "Neighbours: Fe has 12 Pt at 2.73 Å [cuboctahedron]. Pt has 4 Fe at 2.73 Å and 8 Pt at 2.73 Å [cuboctahedron]. The shortest Fe–Fe distance is 3.87 Å.", "Formation energy: −0.197 eV per atom, from ferromagnetic bcc Fe (space group Im-3m) and fcc Pt (space group Fm-3m).", "Magnetism: antiferromagnetic, with no net moment. Spins are opposed in 2/3 of the Fe–Fe pairs at 3.87 Å and in 2/3 at 5.47 Å. The spins form alternating (110) layers, 2.7 Å apart. The moments within atomic spheres, whose radii are about 0.4 of each atom's shortest bond and so grow with it, are Fe ±3.26 μB.", "This is the lowest state found from six collinear starts. On the structure relaxed from parallel spins, rougher runs with fewer k-points give the states these energies in meV per Fe, by the share of Fe–Fe pairs that are opposed: this order (2/3 at 3.87 Å), −85; 1/3 at 3.87 Å, −69; all at 3.87 Å, −9.6; parallel, 0. With each relaxed and with the full k-points, this state lies 90 meV per Fe below parallel spins. The list leaves out the state without moments, which lies at +1050.", "Band gap (PBE+D3): none, so it is a metal. The density of states at the Fermi level, averaged over about 0.1 eV, is 0.86 per eV per atom."]}, "run_times": {"this_calculation": ["PBE+D3 single point, 10 runs: from 3 s (4 atoms, 9×9×9 k-mesh, spin-polarised, light settings) to 12 s (8 atoms, 784 k-points, spin-polarised) on 4 vCPUs, summing to 66 s.", "PBE+D3 relaxation, 3 runs (spin-polarised): from 9 s (8 atoms, 320 k-points, 4 steps) to 14 s (4 atoms, 3,456 k-points, 4 steps) on 4 vCPUs, summing to 35 s.", "PBE+D3 single point (4 atoms, 9×9×9 k-mesh, spin-polarised, light settings): 4 s on 4 vCPUs (AMD EPYC).", "PBE+D3 single point with band energies (8 atoms, 784 k-points, bands at 194 k-points, spin-polarised): 14 s on 16 vCPUs (AMD EPYC).", "s-dftd3, D3 dispersion energies at several volumes (4 atoms): 1 s on 4 vCPUs (AMD EPYC).", "Together these used 11 vCPU-minutes."]}}